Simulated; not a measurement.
{"formula": "MgTi2O4", "space_group": "P1", "property": "magnetic ground state among collinear orders", "method": {"name": "r²SCAN+U (U = 1.4 eV on Ti)", "program": "dft", "known_error": "On oxides and halides with a U in our tests, it told rightly whether a magnet has a net moment or is an antiferromagnet in 158 of 184, missed measured ordered moments by 0.3 μB on average, and gave an order to 10 of 11 that really have none. Its competing phases and elements may have used any of our builds. Put on one zero, their energies agreed within 0.13 meV per atom in nine of ten, but about one magnetic run in fifty ended in another state."}, "notes": ["The moments are spins alone, and a site's is that within a sphere whose radius is about 0.4 of its atom's shortest bond.", "A label such as Ti8 counts that element's sites, in the structure's order.", "A U can give moments to a compound with one d electron that really has none, as it does the metal SrVO₃, and VO₂, whose ions really pair.", "With a U, an order of the d orbitals can distort a crystal far more than it really does."], "caution": "Some of these results are doubtful; see the notes after them.", "structure": {"cell": {"a": 5.991, "b": 6.038, "c": 14.913, "alpha": 90.61, "beta": 90.02, "gamma": 119.53}, "sites": [["Mg", "1a", 0, 0, 0], ["Mg", "1a", 0.0012, 0.0057, 0.6242], ["Mg", "1a", 0.3319, 0.6663, 0.9587], ["Mg", "1a", 0.6623, 0.3349, 0.2942], ["Mg", "1a", 0.6664, 0.3395, 0.6676], ["Mg", "1a", 0.9983, 0.0063, 0.3778], ["Ti", "1a", 0.1626, 0.8267, 0.1694], ["Ti", "1a", 0.1635, 0.3302, 0.1688], ["Ti", "1a", 0.3259, 0.167, 0.8351], ["Ti", "1a", 0.3303, 0.6734, 0.3362], ["Ti", "1a", 0.3316, 0.6692, 0.7108], ["Ti", "1a", 0.501, 0.5046, 0.5025], ["Ti", "1a", 0.5079, 0.0158, 0.5033], ["Ti", "1a", 0.6629, 0.3311, 0.043], ["Ti", "1a", 0.6651, 0.8348, 0.1678], ["Ti", "1a", 0.8315, 0.1626, 0.8357], ["Ti", "1a", 0.8379, 0.6763, 0.8357], ["Ti", "1a", 0.9935, 0.5035, 0.5033], ["O", "1a", 0.0163, 0.5205, 0.2459], ["O", "1a", 0.1468, 0.8373, 0.9121], ["O", "1a", 0.1633, 0.31, 0.9144], ["O", "1a", 0.1684, 0.3651, 0.4222], ["O", "1a", 0.1896, 0.8309, 0.4201], ["O", "1a", 0.3129, 0.1427, 0.0903], ["O", "1a", 0.3347, 0.6623, 0.0919], ["O", "1a", 0.3367, 0.6827, 0.5812], ["O", "1a", 0.3563, 0.2001, 0.5795], ["O", "1a", 0.4728, 0.509, 0.2492], ["O", "1a", 0.495, 0.98, 0.2477], ["O", "1a", 0.5011, 0.0253, 0.7534], ["O", "1a", 0.5141, 0.4993, 0.7579], ["O", "1a", 0.6414, 0.8156, 0.4231], ["O", "1a", 0.6637, 0.3372, 0.4247], ["O", "1a", 0.6676, 0.3421, 0.9132], ["O", "1a", 0.6875, 0.8616, 0.9127], ["O", "1a", 0.8138, 0.1755, 0.5799], ["O", "1a", 0.8329, 0.6494, 0.5812], ["O", "1a", 0.8344, 0.6856, 0.0853], ["O", "1a", 0.8484, 0.1632, 0.0902], ["O", "1a", 0.9798, 0.4792, 0.7575], ["O", "1a", 0.9957, 0.0005, 0.2445], ["O", "1a", 0.9964, 0.9985, 0.7571]], "relaxed_in": "r²SCAN+U (U = 1.4 eV on Ti)", "starting_structure": "a calculated one from the Materials Project"}, "values": {"magnetic_order": "ferrimagnetic", "kind_of_order_is_decided_in_this_method": false, "net_moment_μB_per_formula_unit": 1.0, "magnetisation_T": 0.15, "site_moments_μB": {"Ti8": 0.73, "Ti4": 0.66, "Ti5": 0.68, "Ti10": 0.66, "Ti3": 0.69, "Ti11": 0.68, "Ti6": -0.66, "Ti12": -0.67, "Ti7": -0.67, "Ti1": 0.69, "Ti9": 0.73, "Ti2": 0.69, "O24": 0.03, "O15": -0.03}, "list_of_orders": [{"order": "the ground state's order (spins opposed in none of the Ti12–Ti7 pairs at 2.95 Å, none of the Ti10–Ti3 pairs at 2.96 Å, none of the Ti1–Ti2 pairs at 3.00 Å, all of the Ti4–Ti6 pairs at 3.05 Å, all of the Ti5–Ti6 pairs at 3.54 Å and none of the Ti3–Ti8 pairs at 3.55 Å)", "energy_meV_per_magnetic_atom": -5.1}, {"order": "spins opposed in none of the Ti12–Ti7 pairs at 2.95 Å, none of the Ti10–Ti3 pairs at 2.96 Å, none of the Ti1–Ti2 pairs at 3.00 Å, all of the Ti4–Ti6 pairs at 3.05 Å, all of the Ti5–Ti6 pairs at 3.54 Å and all of the Ti3–Ti8 pairs at 3.55 Å", "energy_meV_per_magnetic_atom": -4.9}, {"order": "spins opposed in none of the Ti12–Ti7 pairs at 2.95 Å, none of the Ti10–Ti3 pairs at 2.96 Å, none of the Ti1–Ti2 pairs at 3.00 Å, none of the Ti4–Ti6 pairs at 3.05 Å, all of the Ti5–Ti6 pairs at 3.54 Å and none of the Ti3–Ti8 pairs at 3.55 Å", "energy_meV_per_magnetic_atom": -4.6}, {"order": "spins opposed in all of the Ti12–Ti7 pairs at 2.95 Å, none of the Ti10–Ti3 pairs at 2.96 Å, none of the Ti1–Ti2 pairs at 3.00 Å, none of the Ti4–Ti6 pairs at 3.05 Å, none of the Ti5–Ti6 pairs at 3.54 Å and all of the Ti3–Ti8 pairs at 3.55 Å", "energy_meV_per_magnetic_atom": -2.2}, {"order": "spins opposed in none of the Ti12–Ti7 pairs at 2.95 Å, all of the Ti10–Ti3 pairs at 2.96 Å, none of the Ti1–Ti2 pairs at 3.00 Å, none of the Ti4–Ti6 pairs at 3.05 Å, none of the Ti5–Ti6 pairs at 3.54 Å and all of the Ti3–Ti8 pairs at 3.55 Å", "energy_meV_per_magnetic_atom": 0}]}, "ground_state": {"method": "r²SCAN+U", "program": "dft", "energy_above_hull_meV_per_atom": 23}, "notes_on_the_results": {"notes": ["By their coarse meshes of k-points, the list's energies can be several meV off.", "The crystal's relaxation began in space group P3m1 with 42 atoms in the primitive cell, and didn't keep that symmetry.", "The crystal lies 23 meV per atom above another structure of this formula, one from the Materials Project in space group P4_1.", "The magnetic order is undecided, since the lowest states are too close to rank with confidence. One of them has opposed spins and no net moment, and the values are for another. Spins are parallel out to 3.04 Å, and opposed in all of the Ti4–Ti6 pairs at 3.05 Å and in all of the Ti4–Ti7 pairs at 3.06 Å.", "This is the lowest state found from 55 collinear starts. The list's distances and energies, per Ti, are from rougher runs with fewer k-points, on the structure relaxed from parallel spins. With the two compared states relaxed and with the full k-points, this state lies 7.2 meV per Ti below the state that parallel spins led to. Some spins of a parallel start turned over by themselves, so there is no relaxed parallel state to compare with. The list leaves out further states, from −4.1 up.", "The electrons with a U may settle in several states, and this is the lowest that a search found in this cell. The orbitals with a U have less symmetry than the starting structure, and the atoms were free to follow. A run that starts from free atoms' orbitals, with high parallel spins, ends instead in a metal. That lies 10 meV per atom above the lowest state that a search of the orbitals finds, with both on a starting guess that a learned potential had relaxed and DFT hadn't."]}}